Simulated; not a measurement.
{"material": "amorphous SiO₂/largely crystalline HfO₂ with an oxide layer of 75% W and 25% Y", "family": "dipole layers between amorphous silica and largely crystalline hafnia", "design": {"dopant": "Y", "codopant": "W", "share": 75}, "added_cations_1e14_per_cm2": {"W": 5.44, "Y": 1.81}, "method": "Learned potentials made this structure. NEP89 quenched the two films, and PET-MAD relaxed them, and then, with every mass set to 25 u, melted the middle of the stack at 5000 K, held it at 3200 K for 4.5 ps, cooled it to 1400 K in 9 ps and then to 100 K, and relaxed it. r²SCAN at 500 eV (PAW, Γ point, dipole correction) then relaxed it for up to 12 steps, towards 0.12 eV/Å. Atoms tagged 0 stayed where the potentials put them, and those tagged 2 moved as one body. The undoped stacks' and crystalline oxides' values were calculated beforehand in the DFT code, with the same PAW files. A threshold shift is the vacuum step of a blank, which is the same stack with a layer of HfO₂, less this stack's.", "check_against_measurements": "This method missed its check: for six elements, differences between mean shifts were 0.32 V off, where 0.25 was allowed and predicting no change gives 0.44. That supports a large change's direction, and not its size. The other quantities are unchecked. No measured shift was compared for W. Measured with Y alone, in other stacks: −0.14 V for 0.1 nm of its oxide, and −0.22 V for 0.7 nm (Zheng et al., IEEE Transactions on Electron Devices, 2022).", "limits": "There is no silicon channel, gate metal or fixed charge, and the layer was put at the interface by hand. The potentials have no explicit long-range electrostatics. PET-MAD's energies favour large dipoles more than r²SCAN's do, so it probably exaggerates differences between layers. The slab's free faces can set its gap. The melt's height is fixed by an assumed volume for each oxide, which the added thickness mostly repeats.", "note": "This is one small glass. Its step scatters from glass to glass by 0.6 to 1.2 V, depending on the layer, so only the mean of many is a prediction. A state's shares are as the DFT code divides it among the atoms, and another division would give other shares.", "zero_of_the_shifts": "The blank only adds HfO₂ to HfO₂, which should shift nothing, yet its vacuum step lies 0.26 ± 0.05 V from that of the stack with no layer, for an unknown cause. So the zero of these shifts is unsure by about that much, and those from the blank were mostly more negative than the measured ones. This layer's mean shift is negative from the blank and positive from the stack with no layer, so the calculation doesn't show which way it moves a threshold.", "threshold_shift_of_all_cells_V": {"mean": -0.235, "standard_error": 0.076, "cells": 127, "mean_from_the_stack_with_no_layer": 0.027}, "r2SCAN": {"vacuum_step_hafnia_less_silica_eV": -2.348, "slab_gap_eV": 2.769, "highest_filled_state_shares": {"O": 0.96, "Si": 0.03, "Hf": 0.0, "W": 0.0, "Y": 0.01}, "lowest_empty_state_shares": {"O": 0.37, "Si": 0.0, "Hf": 0.07, "W": 0.55, "Y": 0.0}, "threshold_shift_V": 0.76, "largest_force_left_eV_per_angstrom": 0.258, "dopants": {"W": {"effective_coordination_number": 4.24, "oxygen_bond_angstrom": 1.806, "share_of_its_oxygens_on_Si": 0.19, "share_of_its_oxygens_on_Hf": 0.52}, "Y": {"effective_coordination_number": 4.61, "oxygen_bond_angstrom": 2.216, "share_of_its_oxygens_on_Si": 0.27, "share_of_its_oxygens_on_Hf": 0.45}}, "Si_O_Si_bridges": 44, "oxygens_on_one_Si": 8, "O_O_bonds": 0}, "structure_from_the_learned_potentials": {"cell_angstrom": [10.5, 10.5, 30.0], "elements": "O Si O O Si O O O O O O O Si Si O O Si Si O O Si O O O O O O Si Si O Si Si O Si Si Si O Si O O O Si Si O O O O O Si Si O O Si Si O O O O O O Si O O O O Si O O O O Si O O O O Hf O O Hf O O O O O O O Hf O O O O O O Hf O O O O Hf O O O Hf Hf O O Hf Hf O O O O O O O O Hf O Hf O Hf Hf O Hf O Hf O Hf O Hf Hf O Hf O O Hf O Hf Hf O O Hf O Hf O W O Y O Y W W O W O O O O O W W O O O O O O O O O O O O", "tags": "11101010001001110000010010011111101100010101111100010010000101001011001012222211221111222121212211221211112221111112122212222121211121212221121111111111111111111111111111111", "positions_angstrom": [[4.63, 5.441, 9.913], [1.865, 8.581, 11.727], [0.94, 1.973, 10.442], [10.174, 3.996, 5.018], [4.686, 2.0, 11.109], [6.128, 1.006, 5.496], [5.793, 1.412, 10.073], [4.032, 7.667, 8.119], [0.287, 7.834, 7.334], [8.171, 8.088, 7.683], [3.618, 0.932, 11.791], [9.475, 1.37, 5.409], [5.433, 10.312, 6.39], [3.575, 4.344, 9.359], [9.588, 9.023, 9.665], [9.304, 0.521, 11.359], [9.619, 8.668, 8.084], [2.504, 10.096, 6.652], [2.319, 4.42, 5.396], [2.261, 8.677, 5.85], [0.765, 8.012, 5.789], [6.912, 6.798, 9.735], [1.303, 0.606, 6.279], [10.314, 9.224, 5.179], [7.248, 9.354, 10.614], [5.412, 8.695, 6.073], [7.575, 3.194, 5.32], [0.587, 6.813, 13.961], [4.065, 10.24, 12.803], [3.865, 2.941, 10.088], [5.758, 8.996, 11.085], [0.364, 0.92, 11.571], [10.086, 4.069, 9.622], [4.936, 7.294, 6.815], [5.859, 6.124, 10.772], [0.91, 3.615, 10.421], [6.409, 2.52, 7.622], [6.594, 1.3, 8.683], [6.242, 6.45, 7.262], [2.041, 4.574, 9.798], [8.523, 5.543, 8.242], [8.544, 10.212, 10.192], [10.264, 0.127, 6.063], [8.091, 0.9, 9.163], [2.727, 4.061, 16.501], [3.145, 8.932, 12.642], [5.395, 7.482, 11.535], [5.586, 9.898, 12.419], [9.132, 2.937, 5.726], [0.816, 5.0, 5.65], [6.099, 10.469, 7.873], [2.333, 8.099, 10.236], [6.217, 2.586, 5.997], [9.75, 4.507, 8.116], [1.079, 7.401, 12.517], [9.269, 3.171, 7.331], [0.504, 5.069, 7.248], [4.152, 6.164, 5.939], [0.719, 6.55, 5.086], [4.616, 9.384, 9.976], [3.755, 4.588, 6.169], [1.618, 6.551, 15.151], [2.544, 9.824, 8.244], [3.454, 4.271, 7.733], [1.104, 9.997, 11.591], [7.463, 6.754, 8.255], [6.572, 5.155, 11.788], [0.436, 1.753, 12.97], [3.888, 0.28, 6.249], [4.923, 3.544, 5.671], [3.375, 8.739, 9.156], [9.679, 10.195, 7.526], [1.006, 9.533, 19.294], [2.645, 2.507, 22.962], [10.419, 2.498, 23.157], [4.049, 7.748, 23.452], [2.677, 0.75, 24.913], [7.929, 0.75, 24.913], [10.023, 4.57, 19.448], [3.225, 5.471, 19.095], [10.413, 5.995, 23.161], [7.923, 4.249, 24.928], [1.202, 0.802, 21.15], [6.233, 9.351, 19.235], [8.062, 9.144, 16.392], [3.815, 9.527, 19.586], [9.296, 4.245, 23.452], [2.673, 4.247, 24.923], [0.238, 0.743, 24.972], [1.149, 4.123, 20.764], [2.636, 5.992, 22.965], [4.031, 2.474, 19.382], [7.886, 5.993, 22.967], [7.487, 6.022, 20.901], [7.896, 2.509, 22.967], [10.419, 9.493, 23.153], [4.393, 7.497, 18.053], [3.826, 7.535, 21.075], [1.386, 2.498, 24.544], [7.926, 7.746, 24.918], [1.257, 7.8, 21.16], [5.484, 7.753, 24.982], [4.842, 4.368, 19.526], [10.332, 0.717, 19.634], [0.491, 4.45, 17.66], [8.923, 4.345, 21.32], [4.049, 4.249, 23.452], [6.638, 2.501, 24.549], [5.165, 9.498, 23.16], [5.381, 2.641, 12.378], [9.034, 0.721, 21.326], [8.818, 6.22, 19.439], [9.012, 7.853, 21.337], [3.711, 4.258, 21.315], [1.369, 2.015, 18.925], [0.234, 7.746, 24.977], [5.04, 0.69, 19.53], [5.489, 0.749, 24.975], [9.301, 7.744, 23.449], [5.482, 4.249, 24.981], [7.649, 9.522, 20.863], [4.055, 0.751, 23.448], [2.674, 7.746, 24.919], [6.633, 5.998, 24.552], [5.17, 2.502, 23.159], [7.757, 2.478, 20.888], [5.162, 6.001, 23.166], [2.297, 9.542, 20.895], [2.643, 9.496, 22.964], [2.26, 5.914, 20.835], [10.234, 7.91, 19.663], [2.836, 8.989, 16.498], [1.385, 9.493, 24.544], [10.332, 7.604, 17.471], [7.895, 9.496, 22.965], [2.436, 2.47, 20.771], [0.231, 4.245, 24.978], [9.306, 0.745, 23.447], [6.636, 9.498, 24.546], [3.763, 0.798, 21.284], [8.056, 6.381, 16.018], [1.382, 5.993, 24.548], [0.859, 6.228, 19.358], [1.025, 2.67, 17.008], [6.481, 7.84, 21.152], [5.042, 7.939, 19.594], [2.131, 1.128, 16.268], [6.588, 3.898, 13.417], [5.876, 6.172, 19.564], [1.868, 6.253, 17.255], [10.365, 3.528, 13.466], [3.531, 0.025, 16.158], [4.601, 2.171, 15.554], [9.062, 7.775, 16.119], [8.375, 4.164, 17.87], [6.864, 1.864, 18.692], [10.266, 5.397, 13.748], [9.296, 2.545, 19.581], [8.986, 9.61, 19.35], [8.047, 2.512, 17.426], [4.472, 3.801, 16.089], [9.683, 1.621, 17.26], [4.066, 10.486, 14.408], [6.49, 4.06, 20.722], [7.338, 2.646, 15.84], [8.679, 3.228, 13.164], [0.87, 4.063, 11.976], [9.956, 7.914, 14.487], [4.696, 0.359, 17.472], [6.492, 0.801, 20.974], [5.443, 4.092, 17.571], [0.305, 3.158, 15.161], [5.054, 4.839, 14.789]]}, "structure_after_r2SCAN": {"cell_angstrom": [10.5, 10.5, 30.0], "elements": "O Si O O Si O O O O O O O Si Si O O Si Si O O Si O O O O O O Si Si O Si Si O Si Si Si O Si O O O Si Si O O O O O Si Si O O Si Si O O O O O O Si O O O O Si O O O O Si O O O O Hf O O Hf O O O O O O O Hf O O O O O O Hf O O O O Hf O O O Hf Hf O O Hf Hf O O O O O O O O Hf O Hf O Hf Hf O Hf O Hf O Hf O Hf Hf O Hf O O Hf O Hf Hf O O Hf O Hf O W O Y O Y W W O W O O O O O W W O O O O O O O O O O O O", "tags": "11101010001001110000010010011111101100010101111100010010000101001011001012222211221111222121212211221211112221111112122212222121211121212221121111111111111111111111111111111", "positions_angstrom": [[4.641, 5.492, 9.908], [1.82, 8.768, 11.745], [0.962, 2.131, 10.514], [10.174, 3.996, 5.018], [4.662, 2.049, 11.063], [6.128, 1.006, 5.496], [5.792, 1.446, 10.07], [4.032, 7.667, 8.119], [0.287, 7.834, 7.334], [8.171, 8.088, 7.683], [3.597, 0.969, 11.716], [9.475, 1.37, 5.409], [5.433, 10.312, 6.39], [3.584, 4.406, 9.346], [9.57, 9.044, 9.674], [9.29, 0.617, 11.351], [9.619, 8.668, 8.084], [2.504, 10.096, 6.652], [2.319, 4.42, 5.396], [2.261, 8.677, 5.85], [0.765, 8.012, 5.789], [6.911, 6.85, 9.736], [1.303, 0.606, 6.279], [10.314, 9.224, 5.179], [7.254, 9.421, 10.74], [5.412, 8.695, 6.073], [7.575, 3.194, 5.32], [0.255, 7.138, 13.842], [4.003, 10.373, 12.838], [3.848, 2.986, 10.046], [5.745, 9.046, 11.149], [0.313, 1.099, 11.611], [10.093, 4.139, 9.634], [4.936, 7.294, 6.815], [5.858, 6.178, 10.774], [0.925, 3.762, 10.44], [6.409, 2.52, 7.622], [6.594, 1.3, 8.683], [6.242, 6.45, 7.262], [2.07, 4.698, 9.826], [8.523, 5.543, 8.242], [8.544, 10.238, 10.216], [10.264, 0.127, 6.063], [8.085, 0.894, 9.16], [2.589, 4.747, 16.328], [3.043, 9.079, 12.774], [5.392, 7.522, 11.563], [5.506, 9.921, 12.506], [9.132, 2.937, 5.726], [0.816, 5.0, 5.65], [6.099, 10.469, 7.873], [2.354, 8.235, 10.3], [6.217, 2.586, 5.997], [9.75, 4.507, 8.116], [0.885, 7.646, 12.434], [9.269, 3.171, 7.331], [0.504, 5.069, 7.248], [4.152, 6.164, 5.939], [0.719, 6.55, 5.086], [4.651, 9.408, 9.985], [3.755, 4.588, 6.169], [1.266, 7.059, 15.082], [2.544, 9.824, 8.244], [3.454, 4.271, 7.733], [1.113, 10.214, 11.633], [7.463, 6.754, 8.255], [6.564, 5.198, 11.782], [0.281, 1.987, 12.996], [3.888, 0.28, 6.249], [4.923, 3.544, 5.671], [3.402, 8.771, 9.163], [9.679, 10.195, 7.526], [0.799, 10.445, 19.196], [2.395, 3.443, 22.864], [10.169, 3.434, 23.059], [3.799, 8.684, 23.354], [2.427, 1.686, 24.815], [7.679, 1.686, 24.816], [9.82, 5.469, 19.302], [3.052, 6.473, 18.948], [10.163, 6.931, 23.063], [7.673, 5.185, 24.83], [0.977, 1.72, 21.068], [6.05, 10.328, 19.196], [8.204, 10.257, 15.973], [3.61, 10.409, 19.519], [9.046, 5.181, 23.355], [2.423, 5.183, 24.825], [-0.012, 1.679, 24.874], [0.948, 5.033, 20.626], [2.387, 6.928, 22.867], [3.838, 3.382, 19.275], [7.636, 6.929, 22.869], [7.296, 6.921, 20.798], [7.646, 3.445, 22.869], [10.17, 10.429, 23.055], [4.528, 8.518, 17.905], [3.598, 8.448, 20.998], [1.137, 3.434, 24.447], [7.676, 8.682, 24.82], [1.026, 8.706, 21.038], [5.235, 8.689, 24.884], [4.627, 5.294, 19.388], [10.124, 1.621, 19.513], [0.373, 5.24, 17.57], [8.709, 5.285, 21.221], [3.799, 5.185, 23.354], [6.388, 3.437, 24.451], [4.916, 10.434, 23.062], [5.301, 2.697, 12.36], [8.811, 1.632, 21.226], [8.599, 7.119, 19.319], [8.799, 8.767, 21.229], [3.494, 5.197, 21.189], [1.24, 2.858, 18.849], [-0.015, 8.682, 24.879], [4.827, 1.6, 19.442], [5.239, 1.685, 24.877], [9.051, 8.68, 23.351], [5.232, 5.185, 24.883], [7.458, 10.47, 20.768], [3.805, 1.687, 23.35], [2.424, 8.682, 24.822], [6.383, 6.934, 24.454], [4.92, 3.438, 23.062], [7.536, 3.391, 20.792], [4.912, 6.937, 23.068], [2.066, 10.456, 20.8], [2.394, 10.432, 22.866], [2.056, 6.841, 20.708], [10.015, 8.814, 19.532], [2.551, 9.613, 16.53], [1.136, 10.429, 24.447], [10.149, 8.515, 17.333], [7.646, 10.432, 22.867], [2.22, 3.376, 20.665], [-0.018, 5.181, 24.881], [9.056, 1.681, 23.349], [6.386, 10.434, 24.449], [3.538, 1.715, 21.183], [7.607, 7.579, 16.29], [1.132, 6.929, 24.451], [0.637, 7.122, 19.236], [0.971, 3.47, 16.921], [6.29, 8.777, 21.053], [4.89, 8.877, 19.54], [2.006, 1.813, 16.179], [6.427, 3.985, 13.439], [5.626, 7.071, 19.584], [1.624, 7.133, 17.138], [10.204, 3.788, 13.385], [3.314, 0.612, 16.11], [4.582, 2.868, 15.46], [8.882, 8.678, 15.96], [8.26, 4.99, 17.7], [6.707, 2.715, 18.596], [10.035, 5.68, 13.63], [9.101, 3.467, 19.521], [8.775, 10.516, 19.241], [7.956, 3.301, 17.367], [4.355, 4.511, 15.951], [9.581, 2.382, 17.343], [3.951, 10.916, 14.395], [6.289, 4.947, 20.564], [7.298, 3.327, 15.753], [8.543, 3.469, 13.013], [0.821, 4.278, 11.98], [9.59, 8.24, 14.275], [4.459, 1.077, 17.39], [6.26, 1.745, 20.908], [5.256, 4.931, 17.459], [0.068, 3.575, 15.134], [5.01, 5.433, 14.612]]}, "run_times": ["melt and quench of 2 cells with the learned potential PET-MAD, 64 runs (173 atoms): 2,105 to 6,368 s each on 4 vCPUs (AMD EPYC, Intel Xeon).", "r²SCAN relaxation, 128 runs (173 atoms): 142 to 796 s each on 16 vCPUs (AMD EPYC, Intel Xeon).", "HSE06 single point, 4 runs (173 atoms): 520 to 941 s each on 16 vCPUs (AMD EPYC, Intel Xeon)."]}